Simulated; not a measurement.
{"formula": "Pd8AuBi2", "space_group": "C2/m", "property": "optical response and colour of a metal", "method": {"name": "r²SCAN", "program": "dft", "known_error": "In our tests on 21 metals, its reflectance near 633 nm missed the measured one by 4 percentage points in the median, but by 19 to 28 in copper, TiN and AuAl₂, and in an earlier test by 38 in VN."}, "notes": ["The spectrum is that of independent particles, without local fields or spin–orbit coupling. The free electrons' damping isn't calculated, but taken as 0.1 eV. The transitions between bands are smeared by 0.1 eV, and their lifetimes, which would smooth peaks and dips, are left out.", "A reflectance is a flat surface's at normal incidence, and the colour is that of its mirror reflection in daylight. They and ε are means over polarisations. The film is free-standing and has that mean ε, and the sunlight is AM1.5G. The sphere is far smaller than the wavelength, and a value for a range is a mean over photon energy.", "The lowest plasmon is taken as the first energy at which ε₁ rises through zero with an ε₂ under 2, or under 5 if that zero is sharp."], "values": {"unscreened_plasma_energy_of_free_electrons_eV": 3.66, "least_unscreened_plasma_energy_over_polarisations_eV": 3.24, "polarisation_of_plasmon_and_onset": "in the direction in which the crystal conducts best", "lowest_plasmon_eV": null, "interband_onset_eV": null, "reflectance_percent": {"450 nm": 57, "550 nm": 59, "633 nm": 62, "650 nm": 62}, "permittivity_at_633_nm": {"ε1": -7.2, "ε2": 21}, "interband_ε2": {"0.5 eV": 104, "0.75 eV": 65, "1 eV": 47, "1.25 eV": 33, "1.5 eV": 27, "2 eV": 20, "3 eV": 12, "5 eV": 6.1}, "plasmonic_quality_−ε1/ε2_at_633_nm": 0.35, "colour_CIELAB": {"L*": 82, "a*": 0, "b*": 3, "C*": 3}, "sunlight_absorbed_by_an_opaque_piece_percent": 35, "daylight_through_a_10_nm_film_percent": 23, "width_of_hyperbolic_range_eV": 0.0, "absorption_of_a_small_sphere_in_water_um2_per_um3": {"400 to 700 nm": 17, "700 to 1350 nm": 4.4}, "mean_interband_ε2_from_800_to_2500_nm": 51}, "structure": {"cell": {"a": 14.808, "b": 4.12, "c": 6.548, "beta": 109.79}, "sites": [["Pd", "4i", 0.0851, 0, 0.4524], ["Pd", "4i", 0.172, 0, 0.9148], ["Pd", "4i", 0.3584, 0, 0.8057], ["Pd", "4i", 0.4637, 0, 0.2656], ["Au", "2a", 0, 0, 0], ["Bi", "4i", 0.2909, 0, 0.335]], "relaxed_in": "r²SCAN", "starting_structure": "a calculated one from the Alexandria database"}, "ground_state": {"method": "r²SCAN", "program": "dft", "energy_above_hull_meV_per_atom": 34, "magnetic_order": "none"}, "notes_on_the_results": {"notes": ["The free electrons' plasma energy is 3.66 eV (3.9 at 40° from a, 3.8 along b and 3.2 at 20° from c). The plasmon is given for light polarised in the direction in which the crystal conducts best. That polarisation's ε₁ first rises through zero at 7.76 eV, but with an ε₂ of 3.3 that is too damped to count as a plasmon. With such a loss a zero counts only if its width is under a fifth of its energy, and this one's width is more than that energy. That polarisation has no plasmon up to 24 eV.", "For light polarised in the direction in which the crystal conducts best, the ε₂ of the transitions between bands is already over 1 at 0.3 eV, the lowest energy that is looked at, so no onset is given.", "At 633 nm, depending on the polarisation, the reflectance runs from 59 to 65%, a contrast of 6 points.", "The absorption of a small sphere of it in water has no strong, clear peak between 0.5 and 5 eV, but rises to 76 μm² per μm³ by 5 eV. The sphere's plasmon needs ε₁ near −3.5 and a small ε₂.", "From 7.48 eV to 7.94 eV, ε₁ is negative for one polarisation and positive for another. But to count as hyperbolic it has to be larger in size than ε₂ in both, and no such range is 0.05 eV wide. Within that stretch it comes nearest at 7.64 eV, where ε is −0.17 + 3.3i at 43° from c and 0.16 + 3.1i at 23° from a."]}, "run_times": {"this_property": ["r²SCAN single point with independent-particle optics (11 atoms, 405 k-points, 194 bands, k·p interpolation between the k-points): 97 s on 16 vCPUs (AMD EPYC)."]}}